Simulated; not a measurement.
{"formula": "CsMoO2F3", "space_group": "Imma", "property": "elastic stiffness", "method": {"name": "r²SCAN, from the stresses under strains of about 1% with the atoms relaxed, at 0 K", "program": "dft", "known_error": "In our tests of r²SCAN on semiconductors and insulators without moments, the bulk modulus was typically 6% from the measured one (167 crystals), and the shear modulus 4%, mostly too high (57)."}, "notes": ["The constants are the independent ones, in Voigt's notation, with x along a and y in the plane of a and b.", "The first three moduli are a polycrystal's, as Hill's means of Reuss's and Voigt's bounds, and they give the sound speeds and the Debye temperature. The hydrostatic bulk modulus is a single crystal's, in the limit of zero pressure. The minimum conductivity is Cahill's estimate of what vibrations alone would carry in the same solid fully disordered, at high temperature, and isn't the crystal's.", "An elastically stable crystal can still have unstable vibrations.", "The remaining notes are on the crystal's structure and ground state.", "In a wide-gap oxide of Ti, V, Nb, Ta, Mo or W, the gap in r²SCAN is typically 0 to 15% below the measured edge of absorption, by our tests."], "caution": "Some of these results are doubtful; see the notes after them.", "structure": {"cell": {"a": 5.615, "b": 6.411, "c": 14.268}, "sites": [["Cs", "4e", 0, 0.25, 0.6299], ["Mo", "4e", 0, 0.25, 0.135], ["O", "8i", 0.2355, 0.25, 0.0605], ["F", "4c", 0.25, 0.25, 0.25], ["F", "8h", 0, 0.0394, 0.8333]], "relaxed_in": "r²SCAN", "starting_structure": "a measured one from the Crystallography Open Database"}, "values": {"bulk_modulus_GPa": 23.2, "shear_modulus_GPa": 9.5, "young_modulus_GPa": 25.2, "poisson_ratio": 0.32, "elastically_stable": true, "elastic_constants_GPa": {"C11": 57.1, "C12": 15.0, "C13": 16.7, "C22": 40.4, "C23": 9.1, "C33": 36.7, "C44": 3.4, "C55": 14.1, "C66": 7.2}, "density_g_per_cm3": 4.11, "hydrostatic_bulk_modulus_GPa": 22.5, "bulk_modulus_bounds_GPa": [22.5, 24.0], "shear_modulus_bounds_GPa": [7.9, 11.2], "universal_anisotropy_index": 2.1, "bulk_over_shear_modulus": 2.44, "young_moduli_along_x_y_z_GPa": [46.4, 35.8, 31.2], "linear_compressibilities_along_x_y_z_per_TPa": [7.13, 17.7, 19.6], "longitudinal_sound_speed_km_per_s": 2.96, "transverse_sound_speed_km_per_s": 1.52, "mean_sound_speed_km_per_s": 1.71, "debye_temperature_K": 193, "minimum_lattice_thermal_conductivity_W_per_m_K": 0.48}, "measured": ["Measured on CsMoO2F3 (phase not stated): density 4.19 g/cm³ (powder, direct density measurement).", "Measured on CsMoO2F3 (phase not stated): density 4.21 g/cm³ (X-ray density, powder X-ray diffraction)."], "ground_state": {"method": "r²SCAN", "program": "dft", "energy_above_hull_meV_per_atom": 0, "magnetic_order": "none"}, "notes_on_the_results": {"notes": ["The crystal is so anisotropic that its polycrystal's shear modulus, and what follows from that, is only a rough guide."]}, "run_times": {"this_property": ["r²SCAN relaxation in a fixed cell for the elastic constants, 7 runs (14 atoms, 75 k-points): from 5 s (3 steps) to 16 s (7 steps) on 16 vCPUs (AMD EPYC), summing to 83 s."]}}